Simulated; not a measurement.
{"formula": "VAu6Zn", "space_group": "P4/mmm", "property": "Mössbauer parameters", "of": {"nucleus": "197Au"}, "method": {"name": "r²SCAN", "program": "dft", "known_error": "Those of linear gold(I) were 11 to 38% too small, and those of square-planar gold(III) up to 1.9 mm/s off, most of all where the measured one is near zero. These runs use the DFT code's usual PAW data, as the ground state did."}, "notes": ["The hyperfine field rests on the calculated magnetic order, leaves out its orbital and dipolar parts, which can be as large, and isn't given as a value. It has hardly been tested at this nucleus, and may be several times off.", "Spin–orbit coupling is left out, which can move the gradients at and beside Au. In our tests it moved some heavy elements' by next to nothing, and Bi's in Bi₂Se₃ by over half.", "The gradients are those of the magnetic state, whose order, uneven filling of the orbitals or slight distortion can give a site a gradient or an asymmetry that the structure's symmetry forbids.", "The remaining notes are on the crystal's structure and ground state.", "r²SCAN can give a metal moments that are too large, or that the real one lacks, and can choose the wrong order."], "caution": "Some of these results are doubtful; see the notes after them.", "structure": {"cell": {"a": 4.096, "c": 8.061}, "sites": [["V", "1a", 0, 0, 0], ["Au", "1c", 0.5, 0.5, 0], ["Au", "1d", 0.5, 0.5, 0.5], ["Au", "4i", 0, 0.5, 0.251], ["Zn", "1b", 0, 0, 0.5]], "relaxed_in": "r²SCAN", "starting_structure": "a calculated one from the Alexandria database"}, "values": {"sites": {"Au1": {"isomer_shift_mm_per_s": null, "quadrupole_splitting_mm_per_s": -0.02, "contact_hyperfine_field_T": null}, "Au2": {"isomer_shift_mm_per_s": null, "quadrupole_splitting_mm_per_s": -0.71, "Vzz_1e21_V_per_m2": -6.69, "asymmetry": 0, "Vzz_axis": "along c", "contact_hyperfine_field_T": null}, "Au3": {"isomer_shift_mm_per_s": null, "quadrupole_splitting_mm_per_s": -0.69, "Vzz_1e21_V_per_m2": -6.46, "asymmetry": 0.27, "Vzz_axis": "at right angles to c", "contact_hyperfine_field_T": null}}}, "ground_state": {"method": "r²SCAN", "program": "dft", "energy_above_hull_meV_per_atom": 75, "magnetic_order": "antiferromagnetic"}, "notes_on_the_results": {"notes": ["The parameters are for atoms at rest. Velocities are for the γ ray of 77.3 keV. The splitting has the sign of eQVzz, for the ground level's tabulated quadrupole moment Q of +547 mb (Stone, IAEA, INDC(NDS)-0833, 2021). A site's number counts its element's sites in the structure's order.", "At Au1 the isomer shift comes out as +1.03 mm/s.", "At Au1, a coarser mesh of k-points changes the quadrupole splitting by 0.02 mm/s.", "So its gradient, in 10²¹ V/m², isn't given as a value: Vzz = −0.142 along c and η = 0.", "At Au1 the calculation gives a contact hyperfine field of zero.", "At Au2 the isomer shift comes out as +0.46 mm/s.", "At Au2 the calculation gives a contact hyperfine field of zero.", "At Au3 the isomer shift comes out as +0.89 mm/s.", "At Au3 the calculation gives a contact hyperfine field of zero.", "By Löwdin's projections in the DFT code, Au1's d orbitals hold 9.71 electrons, and dxy + dx²−y² − (dxz + dyz)/2 − dz² is −0.01, with z along the axis of Vzz; Au2's d orbitals hold 9.78 electrons, and dxy + dx²−y² − (dxz + dyz)/2 − dz² is 0.00, with z along the axis of Vzz; Au3's d orbitals hold 9.75 electrons, and dxy + dx²−y² − (dxz + dyz)/2 − dz² is −0.01, with z along the axis of Vzz. These counts move charge from anions to cations, so they compare only between sites with like neighbours, and to about 0.03 electron. A positive imbalance makes Vzz more positive, but uneven p orbitals, which aren't counted, often outweigh it.", "The isomer shift is against a source in Pt, from the density at the nucleus by a straight line that is fitted to the measured shifts of 12 sites. It misses those by nearly a fifth of their range, so the shift isn't given as a value."]}, "run_times": {"this_property": ["r²SCAN single point with electric field gradients (16 atoms, 800 k-points, spin-polarised): 98 s on 16 vCPUs (Intel Xeon).", "r²SCAN single point with electric field gradients on a coarser k-mesh as a check (16 atoms, 392 k-points, spin-polarised): 2.7 min on 4 vCPUs (Intel Xeon).", "r²SCAN single point (16 atoms, 392 k-points, spin-polarised): 62 s on 16 vCPUs (AMD EPYC).", "Together these used 53 vCPU-minutes."]}}